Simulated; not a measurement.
{"film": "amorphous In–Ga–Zn oxide (In:Ga:Zn = 3:1:2)", "defect": "one N in place of an O", "series": "N atoms in place of O in amorphous In–Ga–Zn oxide (In:Ga:Zn = 3:1:2), from site to site", "method": "Plane-wave PAW DFT in our DFT code, at the one k-point (¼, ¼, ¼) and at the film's own fixed lattice. r²SCAN found the structures, with the middle of a smooth cutoff at 330 eV in the searches and then at 540 eV. HSE06, DD-PBE0 and HISS are single points at those structures, at 510 eV. DD-PBE0 has 1/ε∞ = 0.26 of exact exchange, by the film's calculated ε∞, and HISS is a double range-separated hybrid. An even number of electrons was relaxed without spin, and then tested for a lower magnetic state in r²SCAN, but not in the hybrids. \"HSE06, relaxed\" is no single point, but has each structure converged again in HSE06. At each charge DFT relaxed starting structures about the site. Where a first round of those gave a form of the wanted sort, with an even number of electrons, a learned potential proposed more. The lowest form of that sort was taken, which needn't be the lowest in the cell. Where hops were searched, it then settled, step by step, into any lower minimum that it reaches with its charge kept, either over less than 0.2 eV or, if that minimum is no hop away, by a way no higher than its lowest hop. The film wasn't annealed about it. At −1 it's the ion N³⁻ at the chosen O's site, or within 2.5 Å of it. At 0 that N has one hole, and at +1 it's bonded to a neighbouring O, wherever the two then lie. A lone N with two holes, or one that is bonded to several O, wasn't searched. A single hole counts as trapped if two atoms have at least 0.45 of its spin in r²SCAN, by Hirshfeld's moments. r²SCAN tends to spread a hole, and to distort the film too little about it. It may find none where a hybrid would, and the hybrids' single points may bind one too weakly. That, or a missed form, would make the correlation energy U too low. A formation energy has the Fermi level at the same method's conduction edge, counts N from ½N₂ and O from ½O₂ at rest, and has Kumagai and Oba's correction for a charge's images. A level (q/q′) is the Fermi level at which those charges' lowest forms tie. Unless they say otherwise, levels are counted from the same method's conduction edge in the perfect cell, with its atoms at rest, so a positive one is in the band. The valence edge is that cell's highest filled level, and a level under it means that the holes would rather be in the band. Two charges' forms may lie at different places, and what is calculated from both then includes the energy of that move. The edges are from a 2×2×2 mesh through Γ. Electrons that spread over more than a quarter of the atoms are the band's, and give no value. Atoms' charges and spins, lengths and harmonic wavenumbers are r²SCAN's, the last with all but the defect's own atoms held. A free energy adds the ideal gases, those atoms' modes and an O₂'s spin states, less the chosen O's three modes for each O of the film that those atoms include or replace, and no other change in the film's vibrations or edges. To see whether the glass itself had relaxed, each of r²SCAN's forms was undone and relaxed, which can miss a gain. A form one hop away wasn't, and may include one. It's the end of a hop that was recorded, and others may end lower. In, Ga and Zn count as bonded to O, F or N within 2.65, 2.35 and 2.5 Å, and to Cl within 0.35 more. Two anions are bonded within 2.1 Å, or 2.3 with Cl. A metal's count of O leaves out an added O₂. Its bond to O is broken or made if it passes that length by 0.15 Å on both sides. Coordinates are in Å from the middle of the defect's anions, or from the O that has most of a lone hole, as are a form's distances to the chosen site and to other forms. The film's change leaves out any atom that is added or taken out, with its bonds.", "film's_making": "The film is modelled by 7 cubic, periodic and stoichiometric cells of 168 atoms, with no surface and no hydrogen of their own. A learned potential cooled each from a melt, at 10 K/ps from 1,900 to 700 K, at no pressure. 1 more of this film's cells was dropped for beginning to crystallise. r²SCAN relaxed the cells to zero pressure, though a cube keeps a shear stress of about 1 GPa, and aged them: it put a vacancy (neutral, and +2) or a proton at each O, or a hydride beside each metal atom, relaxed, undid that and relaxed again, and kept any form that was over 0.04 eV lower with no O–O or metal–metal bond. A wider search can still find lower ones. A sputtered or ALD film isn't made so, and its structure may differ.", "known_errors": "At 30 sites of ten such defects in three compositions, r²SCAN's search was repeated with up to twice the starts and other random shakes. Of their 55 forms, 51 kept their energy within 0.05 eV. The other four differed by 0.3 to 0.5 eV (20 to 35% of r²SCAN's mean gap), two each way, so a search can miss a lower form. In cells four times as large, relaxed again in r²SCAN at the lower cutoff and with no new search, 55 formation energies moved by 0.13 eV, and 39 levels by 0.12 (root mean squares; both about 9% of that gap). Those of charged added O, of two holes and of two trapped electrons moved by up to 0.5. At the same structures, 16 r²SCAN levels differed in VASP by 0.04 eV, and 47 formation energies by 0.08 (root mean squares; 3 and 6% of that gap). From each method's conduction edge, 27 two-electron levels of added O, and of N, F or Cl in an O's place, lay on average 0.60 eV higher in r²SCAN than in the RPA with G₀W₀'s edge, and 0.42 higher in HSE06 (20 and 14% of G₀W₀'s gap). DD-PBE0's and HISS's differed from the RPA's by 2 and 4% of it (root mean squares).", "lab_check": "No energy or level of this defect in an amorphous film was compared with a measurement, so those and their trends with composition are unchecked. In crystals, the enthalpies of making Zn₃N₂, GaN and InN from their metals' oxides and N₂, with O₂ given off, were compared with measured ones, at 298 K and with r²SCAN's harmonic modes. HSE06's were 8% too low (0.39 eV for each N; a root mean square), which misses our bar of 0.2 eV, DD-PBE0's 8%, r²SCAN's 6% and HISS's 3%. HSE06's changes between metals were off by 22% of the measured changes, within our bar of 50%. In crystalline ZnO, the (0/−1) level's depth under the conduction edge was compared with a measured optical threshold. HSE06's was 45% too shallow (0.95 eV), which misses our bar of 0.3 eV, r²SCAN's 72%, DD-PBE0's 30% and HISS's 27%, though a threshold can overstate a level's depth. There HSE06 puts most of the neutral form's hole on N, as is observed. The level's change between oxides is unchecked. HSE06's gap of amorphous InGaZnO₄ is 21% under measured ones, and DD-PBE0's and HISS's are 8 to 9% over.", "cell": {"atoms": "In36 Ga12 Zn24 O96", "side_Å": 12.89, "film's_density_g/cm³": 6.19}, "site": "cell 7, site 103 (In4), an O that was chosen at random, apart from its cell's others", "that_O_in_the_perfect_film": {"its_metals_(and_how_many_O_each_has)": "In at 2.10 Å (6 O), In at 2.18 Å (6 O), In at 2.21 Å (6 O), In at 2.27 Å (6 O)", "Bader_charge_e": -1.28, "electron's_potential_energy_over_the_mean_at_O_eV": 0.14, "atoms_within_3.5_Å_of_it_xyz": "O 0.00 0.00 0.00; In -0.49 1.26 -1.61; In 1.27 0.65 1.65; In 1.50 -1.43 -0.75; In -1.80 -1.37 -0.24; O 0.77 -0.51 -2.53; O 1.72 -1.57 1.39; O -0.55 0.24 2.85; O -0.36 -2.82 -0.75; O -1.81 2.30 -0.25; O -1.95 -0.43 -2.21; O 2.51 1.60 0.14; O -1.50 -2.22 1.75; O -3.27 -0.07 0.68; O 0.55 2.70 2.08"}, "cell's_gap_eV": {"r²SCAN": 1.17, "HSE06": 2.23, "DD-PBE0": 3.02, "HISS": 3.18, "HSE06, relaxed": 2.19}, "calculated_static_permittivity_in_the_correction": 13.9, "charges": [{"charge": "+1", "starting_structures": "33", "it_is": "N bonded to an O", "bonds": ["O–N at 1.511 Å"], "its_anions": [{"atom": "O", "its_metals_(and_how_many_O_each_has)": "In at 2.19 Å (5 O), Zn at 2.29 Å (5 O)", "Bader_charge_e": -0.87}, {"atom": "N", "its_metals_(and_how_many_O_each_has)": "In at 2.15 Å (4 O), In at 2.19 Å (5 O), In at 2.28 Å (5 O)", "Bader_charge_e": -0.87}], "from_the_chosen_site_Å": 0.87, "film's_change": {"furthest_move": "O by 1.83 Å", "move_over_0.5_Å": "9 O, 1 Ga, 1 Zn and 3 In", "bonds_broken": "5 In–O, 1 Ga–O and 2 Zn–O", "bonds_made": "4 In–O, 1 Ga–O and 2 Zn–O"}, "atoms_within_3.5_Å_xyz": "O -0.52 -0.36 0.41; N 0.52 0.36 -0.41; In 1.91 1.14 1.03; In -1.80 -1.25 -1.14; In 1.78 -1.15 -1.39; O 1.70 -1.79 0.86; Zn 0.39 -1.02 2.40; In -0.19 1.30 -2.37; O -0.15 -2.47 -1.51; O -1.50 2.45 -1.09; O -3.20 0.16 -0.25; O 1.09 0.80 3.02; In -2.75 0.30 1.88; In 0.09 -3.34 0.45; Ga -0.23 3.39 -0.19; O 0.85 3.04 1.29; O 1.06 -0.24 -3.27; O -1.68 -0.26 -3.04", "its_own_atoms'_wavenumbers_cm⁻¹": [763, 580, 503, 398, 316, 246], "highest_filled_Kohn–Sham_level,_where_it's_over_the_valence_edge_and_lies_at_the_defect,_from_the_conduction_edge_eV": {"r²SCAN": -0.72, "HSE06": -1.64, "DD-PBE0": -2.42, "HISS": -2.5, "HSE06, relaxed": -1.52}, "formation_energy_eV": {"r²SCAN": 5.3, "HSE06": 5.36, "DD-PBE0": 5.73, "HISS": 6.07, "HSE06, relaxed": 5.33}, "of_which_the_images'_correction_in_r²SCAN_eV": 0.06, "to_add_for_a_free_energy_eV": {"against": "1 bar of N₂ and 0.2 bar of O₂"}}, {"charge": "0", "starting_structures": "7, of which 1 shared their charge with a band, or had no bond to hold it", "its_anions": [{"atom": "N", "its_metals_(and_how_many_O_each_has)": "In at 2.11 Å (5 O), In at 2.23 Å (5 O), In at 2.28 Å (5 O), In at 2.29 Å (5 O)", "Bader_charge_e": -1.18, "spin": 0.67}], "atoms_with_at_least_0.1_of_the_hole's_spin": [{"atom": "N", "its_metals_(and_how_many_O_each_has)": "In at 2.11 Å (5 O), In at 2.23 Å (5 O), In at 2.28 Å (5 O), In at 2.29 Å (5 O)", "Bader_charge_e": -1.18, "spin": 0.67, "is_the_defect's_own_atom": true}, {"atom": "O", "its_metals_(and_how_many_O_each_has)": "Zn at 1.94 Å (5 O), In at 2.13 Å (5 O), In at 2.14 Å (5 O), In at 2.46 Å (5 O)", "Bader_charge_e": -1.25, "spin": 0.13, "from_the_first_Å": 2.62, "is_the_defect's_own_atom": false}], "from_the_chosen_site_Å": 0.06, "film's_change": {"furthest_move": "O by 0.29 Å", "bonds_made": "1 Zn–O"}, "atoms_within_3.5_Å_xyz": "N 0.00 0.00 0.00; In -0.55 1.30 -1.57; In 1.37 0.64 1.63; In -1.77 -1.41 -0.25; In 1.55 -1.53 -0.69; O 0.79 -0.57 -2.44; O 1.76 -1.65 1.44; O -0.50 0.20 2.80; O -1.95 -0.47 -2.23; O -0.33 -2.89 -0.75; O -1.84 2.39 -0.22; O 2.63 1.68 0.21; O -1.46 -2.26 1.76; O -3.24 -0.09 0.70; O 0.59 2.67 2.09", "formation_energy_eV": {"r²SCAN": 4.83, "HSE06": 4.86, "DD-PBE0": 4.87, "HISS": 4.96, "HSE06, relaxed": 4.87}}, {"charge": "−1", "starting_structures": "25", "it_is": "a nitride ion", "its_anions": [{"atom": "N", "its_metals_(and_how_many_O_each_has)": "In at 2.06 Å (4 O), In at 2.13 Å (5 O), In at 2.15 Å (5 O), In at 2.24 Å (5 O)", "Bader_charge_e": -1.49}], "from_the_chosen_site_Å": 0.21, "film's_change": {"furthest_move": "O by 0.66 Å", "move_over_0.5_Å": "1 O", "bonds_broken": "2 In–O and 1 Zn–O", "bonds_made": "1 In–O and 1 Zn–O"}, "atoms_within_3.5_Å_xyz": "N 0.00 0.00 0.00; In -0.69 1.38 -1.37; In 1.40 -1.47 -0.61; In 1.15 0.69 1.68; In -1.79 -1.34 -0.11; O 1.45 -1.71 1.66; O -2.05 -0.44 -2.14; O 0.81 -1.08 -2.71; O -0.45 -2.92 -0.66; O -0.74 0.26 2.94; O 2.51 1.81 0.39; O -2.01 2.42 -0.07; O -1.58 -2.25 1.89; O -3.34 -0.08 0.83", "its_own_atoms'_wavenumbers_cm⁻¹": [672, 557, 440], "highest_filled_Kohn–Sham_level,_where_it's_over_the_valence_edge_and_lies_at_the_defect,_from_the_conduction_edge_eV": {"r²SCAN": -0.88, "HSE06": -1.77, "DD-PBE0": -2.54, "HISS": -2.57, "HSE06, relaxed": -1.86}, "formation_energy_eV": {"r²SCAN": 4.42, "HSE06": 4.05, "DD-PBE0": 3.72, "HISS": 3.74, "HSE06, relaxed": 4.04}, "of_which_the_images'_correction_in_r²SCAN_eV": 0.08, "to_add_for_a_free_energy_eV": {"against": "1 bar of N₂ and 0.2 bar of O₂", "100 °C": -0.05}}], "between_the_charges'_forms_in_r²SCAN_Å": {"+1 and 0": 0.9, "+1 and −1": 1.1, "0 and −1": 0.2}, "levels_from_the_conduction_edge_eV": {"(+1/−1)": {"r²SCAN": -0.44, "HSE06": -0.66, "DD-PBE0": -1.01, "HISS": -1.17, "HSE06, relaxed": -0.65}, "(+1/0)": {"r²SCAN": -0.47, "HSE06": -0.5, "DD-PBE0": -0.86, "HISS": -1.11, "HSE06, relaxed": -0.46}, "(0/−1)": {"r²SCAN": -0.41, "HSE06": -0.82, "DD-PBE0": -1.16, "HISS": -1.23, "HSE06, relaxed": -0.83}}, "those_levels_over_the_valence_edge_eV": {"(+1/−1)": {"r²SCAN": 0.73, "HSE06": 1.57, "DD-PBE0": 2.01, "HISS": 2.01, "HSE06, relaxed": 1.54}, "(+1/0)": {"r²SCAN": 0.7, "HSE06": 1.73, "DD-PBE0": 2.16, "HISS": 2.07, "HSE06, relaxed": 1.73}, "(0/−1)": {"r²SCAN": 0.76, "HSE06": 1.41, "DD-PBE0": 1.86, "HISS": 1.95, "HSE06, relaxed": 1.36}}, "correlation_energy_U,_the_second_electron's_level_less_the_first's_eV": {"r²SCAN": 0.06, "HSE06": -0.32, "DD-PBE0": -0.3, "HISS": -0.12, "HSE06, relaxed": -0.37}, "stablest_of_these_charges_at_the_conduction_edge,_before_any_hop": {"r²SCAN": "−1", "HSE06": "−1", "DD-PBE0": "−1", "HISS": "−1", "HSE06, relaxed": "−1"}, "those_methods_agree_on_it": true, "formation_energy_of_this_site's_bare_vacancy,_before_any_settling_elsewhere,_by_charge_eV": {"+2": {"r²SCAN": 3.16, "HSE06": 3.27, "DD-PBE0": 3.98, "HISS": 4.38, "HSE06, relaxed": 3.32}, "0": {"r²SCAN": 3.99, "HSE06": 3.64, "DD-PBE0": 3.68, "HISS": 4.09, "HSE06, relaxed": 3.64}}, "energy_of_filling_it_from_½N₂,_with_electrons_at_the_conduction_edge_eV": {"from charge 0 to −1": {"r²SCAN": 0.43, "HSE06": 0.4, "DD-PBE0": 0.03, "HISS": -0.35, "HSE06, relaxed": 0.4}, "from charge +2 to −1": {"r²SCAN": 1.26, "HSE06": 0.78, "DD-PBE0": -0.26, "HISS": -0.64, "HSE06, relaxed": 0.72}}, "repeats": [{"method": "Exact exchange with RPA correlation in our DFT code, on r²SCAN's orbitals, with a screening cutoff of 200 eV and at the same k-point and structures. The program warns of so coarse a mesh, but in one InGaZnO₄ cell a 2×2×2 one moved a level and two barriers of vacancies or H by under 0.01 eV (about 1% of a barrier). The gap and the edge are G₀W₀'s, on r²SCAN, with a 2×2×2 mesh and a screening cutoff of 100 eV, and the images' correction is r²SCAN's.", "cell's_gap_eV": 2.51, "level_(+1/−1)_from_the_conduction_edge_eV": -1.07}], "notes": ["At charge +1, the film doesn't go back once the defect is undone, but in r²SCAN stays 0.21 eV over where it began."], "note_on_the_runs": "A run of rough relaxations has up to four, with the time of all and the steps of the longest.", "run_times": ["rough r²SCAN relaxations of a search, in our DFT code, 32 runs (168 atoms): 151 to 2,019 s each on 4 vCPUs (AMD EPYC, Intel Xeon).", "relaxations with a learned potential, and not DFT, 2 runs (168 atoms): 7 to 8 s each on one shared H100.", "r²SCAN relaxation and single point, in our DFT code, 4 runs (168 atoms): 204 to 462 s each on 8 vCPUs (AMD EPYC, Intel Xeon).", "single points in HSE06, DD-PBE0, HISS, with the search for lower states, in our DFT code, 3 runs (168 atoms): 39 to 104 s each on one H100.", "HSE06 relaxation and single point, in our DFT code, 3 runs (168 atoms): 24 to 46 s each on one H100.", "r²SCAN force constants by finite differences, in our DFT code, 3 runs (168 atoms): 209 to 450 s each on 8 vCPUs (AMD EPYC, Intel Xeon).", "the molecule N₂ in each method, with its modes, in our DFT code (2 atoms): 130 s on 8 vCPUs (AMD EPYC).", "the molecule O₂ in each method, in our DFT code (2 atoms): 46 s on one H200.", "single point with r²SCAN, then GW, in our DFT code (168 atoms): 40 s on one H200.", "single point with r²SCAN, then the RPA, in our DFT code, 2 runs (168 atoms): 104 to 110 s each on one H100.", "rough r²SCAN relaxations of a search, in our DFT code (168 atoms): 68 s on 8 vCPUs (AMD EPYC).", "r²SCAN relaxation and single point, in our DFT code (168 atoms): 12 s on one H200.", "single points in HSE06, DD-PBE0, HISS, with the search for lower states, in our DFT code (168 atoms): 41 s on one H200.", "HSE06 relaxation and single point, in our DFT code (168 atoms): 31 s on one H200.", "single points in r²SCAN, HSE06, DD-PBE0, HISS, with the search for lower states, in our DFT code (168 atoms): 132 s on one H200.", "single points in HSE06, with the search for lower states, in our DFT code (168 atoms): 43 s on one H200."]}